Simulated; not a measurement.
{"formula": "LaMg15", "space_group": "P-6m2", "property": "electric field gradients and quadrupole couplings", "method": {"name": "r²SCAN", "program": "dft", "known_error": "In our tests on 74 crystals, 83 quadrupole couplings of various elements lay typically 10% from the measured ones, and within 25% four times in five, though small ones can be far off."}, "notes": ["The gradients are for atoms at rest. Vzz is the tensor's principal value of largest size. A coupling is the size of eQVzz/h, for the isotope's tabulated quadrupole moment Q (Stone, IAEA, INDC(NDS)-0833, 2021). A site's number counts its element's sites in the structure's order."], "caution": "Some of these results are doubtful; see the notes after them.", "structure": {"cell": {"a": 6.563, "c": 10.353}, "sites": [["La", "1a", 0, 0, 0], ["Mg", "1b", 0, 0, 0.5], ["Mg", "2h", "1/3", "2/3", 0.2372], ["Mg", "3j", 0.5085, 0.4915, 0], ["Mg", "3k", 0.4974, 0.5026, 0.5], ["Mg", "6n", 0.8313, 0.1687, 0.2584]], "relaxed_in": "r²SCAN", "starting_structure": "a calculated one from the Alexandria database"}, "values": {"sites": {"La": {"Vzz_1e21_V_per_m2": 4.75, "asymmetry": 0.0, "Vzz_axis": "along c", "isotope": "139La", "quadrupole_coupling_size_MHz": 23.7, "highest_NQR_line_MHz": 5.07}, "Mg1": {"Vzz_1e21_V_per_m2": 0.35, "asymmetry": 0.0, "isotope": "25Mg", "quadrupole_coupling_size_MHz": 1.68, "highest_NQR_line_MHz": 0.505}, "Mg2": {"Vzz_1e21_V_per_m2": -0.09, "asymmetry": 0.0, "isotope": "25Mg", "quadrupole_coupling_size_MHz": 0.419, "highest_NQR_line_MHz": 0.126}, "Mg3": {"Vzz_1e21_V_per_m2": -0.93, "asymmetry": 0.06, "isotope": "25Mg", "quadrupole_coupling_size_MHz": 4.46, "highest_NQR_line_MHz": 1.34}, "Mg4": {"Vzz_1e21_V_per_m2": 0.33, "asymmetry": 0.09, "isotope": "25Mg", "quadrupole_coupling_size_MHz": 1.57, "highest_NQR_line_MHz": 0.472}, "Mg5": {"Vzz_1e21_V_per_m2": -0.32, "asymmetry": 0.25, "isotope": "25Mg", "quadrupole_coupling_size_MHz": 1.56, "highest_NQR_line_MHz": 0.462}}}, "ground_state": {"method": "r²SCAN", "program": "dft", "energy_above_hull_meV_per_atom": 77, "magnetic_order": "none"}, "notes_on_the_results": {"notes": ["At Mg1, Mg2, Mg3, Mg4 and Mg5, a coarser mesh of k-points may change the gradient by up to a quarter, or by 0.04 × 10²¹ V/m² where it is small."]}, "run_times": {"this_property": ["r²SCAN single point with electric field gradients (16 atoms, 600 k-points): 16 s on 16 vCPUs (AMD EPYC).", "r²SCAN single point with electric field gradients (16 atoms, 320 k-points): 28 s on 4 vCPUs (AMD EPYC).", "Together these used 6.1 vCPU-minutes."]}}